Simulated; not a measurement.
{"series": "on α-cristobalite SiO₂(101) with 4.9 single silanols per nm²: first MMe₄ binds at O–H and loses Me as CH₄; and in this step O₃ enters the grafted atom's bond to Me", "what_changes": "the central atom M", "about": "These values are gathered from the members' own records, and the series may have further members that aren't given here. A pair of members is compared in the methods that have both. The methods disagree on it if two put it in opposite orders, each by more than any stated margin, and it's otherwise too close to tell if one is within that margin. Signs are counted likewise. A percentage is null where the mean size is within the margin. Agreement between methods doesn't show that they're right.", "quantities": [{"quantity": "the barrier from the lowest earlier minimum on the surface to the saddle, in eV", "methods_and_checks": ["Plane-wave PAW DFT on slabs in the DFT code, with no zero-point terms. A learned potential proposed the structures, r²SCAN+rVV10 converged them, and any other method is a single point on those. This sort of step hasn't been checked against measurements. Where 17 of our saddles' energies from the gas were set against experiments, mostly for small molecules on silicon and metals, r²SCAN+rVV10 was off by 0.38 eV on average (70% of their mean size), and too low in 16. On the same structures the error was 0.30 eV (55%) in rev-vdW-DF2, 0.28 eV (51%) in RPBE. RPBE has no dispersion term, so can put a state that dispersion binds, as it does a large adsorbed molecule, far too high. The methods' agreement is therefore also counted without it. A value “on a cluster” is a hybrid's on the slab, corrected to the named method on a cluster that is cut from it, and so isn't independent of that hybrid's."], "members": [{"member": "Ge", "note": "Its own record lists a doubt.", "r²SCAN+rVV10": 0.85, "HSE06-D3(BJ)": 1.14, "rev-vdW-DF2": 0.95, "RPBE": 1.18}, {"member": "Sn", "note": "Its own record lists a doubt. The program warned of one of its states in rev-vdW-DF2 and RPBE.", "r²SCAN+rVV10": 0.3, "HSE06-D3(BJ)": 0.52, "rev-vdW-DF2": 0.27, "RPBE": 0.48}], "agreement": {"margin": 0.03, "all methods but RPBE": {"on_each_member's_sign": {"agree": 2, "disagree": 0}, "on_each_pair's_order": {"agree": 1, "disagree": 0}}, "all methods": {"on_each_member's_sign": {"agree": 2, "disagree": 0}, "on_each_pair's_order": {"agree": 1, "disagree": 0}}, "HSE06-D3(BJ) against r²SCAN+rVV10": {"on_each_member's_sign": {"agree": 2, "disagree": 0}, "on_each_pair's_order": {"agree": 1, "disagree": 0}, "mean_difference": 0.255, "mean_absolute_difference_as_percent_of_the_mean_size": 44.3, "mean_absolute_difference_in_changes_between_members_as_percent_of_their_mean_size": 12.7}, "rev-vdW-DF2 against r²SCAN+rVV10": {"on_each_member's_sign": {"agree": 2, "disagree": 0}, "on_each_pair's_order": {"agree": 1, "disagree": 0}, "mean_difference": 0.035, "mean_absolute_difference_as_percent_of_the_mean_size": 11.3, "mean_absolute_difference_in_changes_between_members_as_percent_of_their_mean_size": 23.6}, "RPBE against r²SCAN+rVV10": {"on_each_member's_sign": {"agree": 2, "disagree": 0}, "on_each_pair's_order": {"agree": 1, "disagree": 0}, "mean_difference": 0.255, "mean_absolute_difference_as_percent_of_the_mean_size": 44.3, "mean_absolute_difference_in_changes_between_members_as_percent_of_their_mean_size": 27.3}}}, {"quantity": "the largest rise on the whole way from the reactants to the products, any desorption included, in eV", "methods_and_checks": ["Plane-wave PAW DFT on slabs in the DFT code, with no zero-point terms. A learned potential proposed the structures, r²SCAN+rVV10 converged them, and any other method is a single point on those. This sort of step hasn't been checked against measurements. Where 17 of our saddles' energies from the gas were set against experiments, mostly for small molecules on silicon and metals, r²SCAN+rVV10 was off by 0.38 eV on average (70% of their mean size), and too low in 16. On the same structures the error was 0.30 eV (55%) in rev-vdW-DF2, 0.28 eV (51%) in RPBE. RPBE has no dispersion term, so can put a state that dispersion binds, as it does a large adsorbed molecule, far too high. The methods' agreement is therefore also counted without it. A value “on a cluster” is a hybrid's on the slab, corrected to the named method on a cluster that is cut from it, and so isn't independent of that hybrid's."], "members": [{"member": "Ge", "note": "Its own record lists a doubt.", "r²SCAN+rVV10": 0.85, "HSE06-D3(BJ)": 1.14, "rev-vdW-DF2": 0.95, "RPBE": 1.3}, {"member": "Sn", "note": "Its own record lists a doubt. The program warned of one of its states in rev-vdW-DF2 and RPBE.", "r²SCAN+rVV10": 0.3, "HSE06-D3(BJ)": 0.52, "rev-vdW-DF2": 0.27, "RPBE": 0.61}], "agreement": {"margin": 0.03, "all methods but RPBE": {"on_each_member's_sign": {"agree": 2, "disagree": 0}, "on_each_pair's_order": {"agree": 1, "disagree": 0}}, "all methods": {"on_each_member's_sign": {"agree": 2, "disagree": 0}, "on_each_pair's_order": {"agree": 1, "disagree": 0}}, "HSE06-D3(BJ) against r²SCAN+rVV10": {"on_each_member's_sign": {"agree": 2, "disagree": 0}, "on_each_pair's_order": {"agree": 1, "disagree": 0}, "mean_difference": 0.255, "mean_absolute_difference_as_percent_of_the_mean_size": 44.3, "mean_absolute_difference_in_changes_between_members_as_percent_of_their_mean_size": 12.7}, "rev-vdW-DF2 against r²SCAN+rVV10": {"on_each_member's_sign": {"agree": 2, "disagree": 0}, "on_each_pair's_order": {"agree": 1, "disagree": 0}, "mean_difference": 0.035, "mean_absolute_difference_as_percent_of_the_mean_size": 11.3, "mean_absolute_difference_in_changes_between_members_as_percent_of_their_mean_size": 23.6}, "RPBE against r²SCAN+rVV10": {"on_each_member's_sign": {"agree": 2, "disagree": 0}, "on_each_pair's_order": {"agree": 1, "disagree": 0}, "mean_difference": 0.38, "mean_absolute_difference_as_percent_of_the_mean_size": 66.1, "mean_absolute_difference_in_changes_between_members_as_percent_of_their_mean_size": 25.5}}}, {"quantity": "the saddle's energy from the gas, in eV", "methods_and_checks": ["Plane-wave PAW DFT on slabs in the DFT code, with no zero-point terms. A learned potential proposed the structures, r²SCAN+rVV10 converged them, and any other method is a single point on those. This sort of step hasn't been checked against measurements. Where 17 of our saddles' energies from the gas were set against experiments, mostly for small molecules on silicon and metals, r²SCAN+rVV10 was off by 0.38 eV on average (70% of their mean size), and too low in 16. On the same structures the error was 0.30 eV (55%) in rev-vdW-DF2, 0.28 eV (51%) in RPBE. RPBE has no dispersion term, so can put a state that dispersion binds, as it does a large adsorbed molecule, far too high. The methods' agreement is therefore also counted without it. A value “on a cluster” is a hybrid's on the slab, corrected to the named method on a cluster that is cut from it, and so isn't independent of that hybrid's."], "members": [{"member": "Ge", "note": "Its own record lists a doubt.", "r²SCAN+rVV10": 0.57, "HSE06-D3(BJ)": 0.96, "rev-vdW-DF2": 0.72, "RPBE": 1.3}, {"member": "Sn", "note": "Its own record lists a doubt.", "r²SCAN+rVV10": -0.16, "HSE06-D3(BJ)": 0.29, "rev-vdW-DF2": 0.01, "RPBE": 0.61}], "agreement": {"margin": 0.03, "all methods but RPBE": {"on_each_member's_sign": {"agree": 1, "disagree": 1}, "on_each_pair's_order": {"agree": 1, "disagree": 0}}, "all methods": {"on_each_member's_sign": {"agree": 1, "disagree": 1}, "on_each_pair's_order": {"agree": 1, "disagree": 0}}, "HSE06-D3(BJ) against r²SCAN+rVV10": {"on_each_member's_sign": {"agree": 1, "disagree": 1}, "on_each_pair's_order": {"agree": 1, "disagree": 0}, "mean_difference": 0.42, "mean_absolute_difference_as_percent_of_the_mean_size": 115.1, "mean_absolute_difference_in_changes_between_members_as_percent_of_their_mean_size": 8.2}, "rev-vdW-DF2 against r²SCAN+rVV10": {"on_each_member's_sign": {"agree": 1, "disagree": 0, "too_close_to_tell": 1}, "on_each_pair's_order": {"agree": 1, "disagree": 0}, "mean_difference": 0.16, "mean_absolute_difference_as_percent_of_the_mean_size": 43.8, "mean_absolute_difference_in_changes_between_members_as_percent_of_their_mean_size": 2.7}, "RPBE against r²SCAN+rVV10": {"on_each_member's_sign": {"agree": 1, "disagree": 1}, "on_each_pair's_order": {"agree": 1, "disagree": 0}, "mean_difference": 0.75, "mean_absolute_difference_as_percent_of_the_mean_size": 205.5, "mean_absolute_difference_in_changes_between_members_as_percent_of_their_mean_size": 5.5}}}, {"quantity": "the adsorption energy, in eV", "methods_and_checks": ["Plane-wave PAW DFT on slabs in the DFT code, with no zero-point terms. A learned potential proposed the structures, r²SCAN+rVV10 converged them, and any other method is a single point on those. This sort of step hasn't been checked against measurements. Where 17 of our saddles' energies from the gas were set against experiments, mostly for small molecules on silicon and metals, r²SCAN+rVV10 was off by 0.38 eV on average (70% of their mean size), and too low in 16. On the same structures the error was 0.30 eV (55%) in rev-vdW-DF2, 0.28 eV (51%) in RPBE. RPBE has no dispersion term, so can put a state that dispersion binds, as it does a large adsorbed molecule, far too high. The methods' agreement is therefore also counted without it. A value “on a cluster” is a hybrid's on the slab, corrected to the named method on a cluster that is cut from it, and so isn't independent of that hybrid's."], "members": [{"member": "Ge", "note": "Its own record lists a doubt.", "r²SCAN+rVV10": -0.28, "HSE06-D3(BJ)": -0.19, "rev-vdW-DF2": -0.23, "RPBE": 0.12}, {"member": "Sn", "note": "Its own record lists a doubt. In its adsorbed state the surface is already a radical, so the gas has begun to react. The program warned of one of its states in RPBE.", "r²SCAN+rVV10": -0.66, "HSE06-D3(BJ)": -0.29, "rev-vdW-DF2": -0.17, "RPBE": 0.38}], "agreement": {"margin": 0.03, "all methods but RPBE": {"on_each_member's_sign": {"agree": 2, "disagree": 0}, "on_each_pair's_order": {"agree": 0, "disagree": 1}}, "all methods": {"on_each_member's_sign": {"agree": 0, "disagree": 2}, "on_each_pair's_order": {"agree": 0, "disagree": 1}}, "HSE06-D3(BJ) against r²SCAN+rVV10": {"on_each_member's_sign": {"agree": 2, "disagree": 0}, "on_each_pair's_order": {"agree": 1, "disagree": 0}, "mean_difference": 0.23, "mean_absolute_difference_as_percent_of_the_mean_size": 48.9, "mean_absolute_difference_in_changes_between_members_as_percent_of_their_mean_size": 73.7}, "rev-vdW-DF2 against r²SCAN+rVV10": {"on_each_member's_sign": {"agree": 2, "disagree": 0}, "on_each_pair's_order": {"agree": 0, "disagree": 1}, "mean_difference": 0.27, "mean_absolute_difference_as_percent_of_the_mean_size": 57.4, "mean_absolute_difference_in_changes_between_members_as_percent_of_their_mean_size": 115.8}, "RPBE against r²SCAN+rVV10": {"on_each_member's_sign": {"agree": 0, "disagree": 2}, "on_each_pair's_order": {"agree": 0, "disagree": 1}, "mean_difference": 0.72, "mean_absolute_difference_as_percent_of_the_mean_size": 153.2, "mean_absolute_difference_in_changes_between_members_as_percent_of_their_mean_size": 168.4}}}, {"quantity": "the reaction energy, in eV", "methods_and_checks": ["Plane-wave PAW DFT on slabs in the DFT code, with no zero-point terms. A learned potential proposed the structures, r²SCAN+rVV10 converged them, and any other method is a single point on those. This sort of step hasn't been checked against measurements. Where 17 of our saddles' energies from the gas were set against experiments, mostly for small molecules on silicon and metals, r²SCAN+rVV10 was off by 0.38 eV on average (70% of their mean size), and too low in 16. On the same structures the error was 0.30 eV (55%) in rev-vdW-DF2, 0.28 eV (51%) in RPBE. RPBE has no dispersion term, so can put a state that dispersion binds, as it does a large adsorbed molecule, far too high. The methods' agreement is therefore also counted without it. A value “on a cluster” is a hybrid's on the slab, corrected to the named method on a cluster that is cut from it, and so isn't independent of that hybrid's."], "members": [{"member": "Ge", "note": "Its own record lists a doubt.", "r²SCAN+rVV10": -2.86, "HSE06-D3(BJ)": -2.79, "rev-vdW-DF2": -2.59, "RPBE": -1.92}, {"member": "Sn", "note": "Its own record lists a doubt.", "r²SCAN+rVV10": -2.91, "HSE06-D3(BJ)": -2.83, "rev-vdW-DF2": -2.64, "RPBE": -2.0}], "agreement": {"margin": 0.03, "all methods but RPBE": {"on_each_member's_sign": {"agree": 2, "disagree": 0}, "on_each_pair's_order": {"agree": 1, "disagree": 0}}, "all methods": {"on_each_member's_sign": {"agree": 2, "disagree": 0}, "on_each_pair's_order": {"agree": 1, "disagree": 0}}, "HSE06-D3(BJ) against r²SCAN+rVV10": {"on_each_member's_sign": {"agree": 2, "disagree": 0}, "on_each_pair's_order": {"agree": 1, "disagree": 0}, "mean_difference": 0.075, "mean_absolute_difference_as_percent_of_the_mean_size": 2.6, "mean_absolute_difference_in_changes_between_members_as_percent_of_their_mean_size": 20.0}, "rev-vdW-DF2 against r²SCAN+rVV10": {"on_each_member's_sign": {"agree": 2, "disagree": 0}, "on_each_pair's_order": {"agree": 1, "disagree": 0}, "mean_difference": 0.27, "mean_absolute_difference_as_percent_of_the_mean_size": 9.4, "mean_absolute_difference_in_changes_between_members_as_percent_of_their_mean_size": 0.0}, "RPBE against r²SCAN+rVV10": {"on_each_member's_sign": {"agree": 2, "disagree": 0}, "on_each_pair's_order": {"agree": 1, "disagree": 0}, "mean_difference": 0.925, "mean_absolute_difference_as_percent_of_the_mean_size": 32.1, "mean_absolute_difference_in_changes_between_members_as_percent_of_their_mean_size": 60.0}}}]}